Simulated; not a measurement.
{"formula": "Ca3(BO3)As", "space_group": "P6_3/mmc", "property": "relaxed structure and formation energy", "method": {"name": "r²SCAN", "program": "dft", "known_error": "On oxides and halides in our tests, it missed measured formation enthalpies by 0.07 eV per atom and volumes by 1% on average. Its competing phases and elements may have used any of our builds. Put on one zero, their energies agreed within 0.13 meV per atom in nine of ten, but about one magnetic run in fifty ended in another state."}, "notes": ["A learned potential took the relaxation's first steps, and DFT finished it. No distortion of lower symmetry was looked for, except any that an order of spins or orbitals brings, so the crystal may be unstable against one.", "The hull is built from a list of measured and predicted phases of these elements, in the same method. Most of those were relaxed by a learned potential and then loosely by DFT, which in a few left the potential's cell as it was.", "A label such as Ca1 counts that element's sites, in the structure's order.", "Our list of phases has no other structure of this formula, so none was compared.", "The gap in r²SCAN is typically 20 to 30% too narrow, by our tests."], "values": {"formation_energy_eV_per_atom": -2.631, "energy_above_hull_meV_per_atom": 0, "cohesive_energy_eV_per_atom": 5.61, "band_gap_eV": 2.85, "gap_is_direct": true, "least_direct_gap_eV": 2.85, "density_g_per_cm3": 3.12, "volume_Å3_per_atom": 16.87, "magnetic_order": "none", "dimensions_of_bonding": 3, "is_polar": false, "nearest_neighbours_Å": {"B–O": 1.37, "Ca–O": 2.34, "Ca–As": 3.03}, "neighbours": {"Ca1": "6 O at 2.54 Å and 2 As at 3.03 Å [CaO₆As₂ hexagonal bipyramid]", "Ca2": "3 O at 2.34 Å and 3 As at 3.20 Å", "B": "3 O at 1.37 Å", "As": "8 Ca (2 at 3.03 and 6 at 3.20 Å)", "O": "1 B at 1.37 Å and 4 Ca (2 at 2.34 and 2 at 2.54 Å)"}, "shortest_distances_of_other_pairs_Å": {"Ca–B": 2.93, "Ca–Ca": 3.41}, "lowest_mixture_of_other_formulas": [{"formula": "Ca3(BO3)2", "space_group": "R-3c", "share_of_atoms": 0.614, "formation_energy_eV_per_atom": -3.146, "structure_is_from": "the Materials Project"}, {"formula": "Ca4As2O", "space_group": "I4/mmm", "share_of_atoms": 0.281, "formation_energy_eV_per_atom": -1.953, "structure_is_from": "the Materials Project"}, {"formula": "CaAs", "space_group": "P-62m", "share_of_atoms": 0.089, "formation_energy_eV_per_atom": -1.288, "structure_is_from": "the Materials Project"}, {"formula": "CaB6", "space_group": "Pm-3m", "share_of_atoms": 0.016, "formation_energy_eV_per_atom": -0.477, "structure_is_from": "the Materials Project"}], "energy_above_that_mixture_meV_per_atom": -28}, "structure": {"cell": {"a": 5.072, "c": 12.116}, "sites": [["Ca", "2b", 0, 0, 0.25], ["Ca", "4f", "1/3", "2/3", 0.6057], ["B", "2c", "1/3", "2/3", 0.25], ["As", "2a", 0, 0, 0], ["O", "6h", 0.4891, 0.9782, 0.25]], "relaxed_in": "r²SCAN", "before_relaxation": {"source": "a calculated one, made by putting other elements into a structure from the Materials Project or the Crystallography Open Database and relaxing it with the learned potential PET-OMat", "space_group": "P6_3/mmc", "cell": {"a": 5.117, "c": 12.171}, "sites": [["Ca", "2b", 0, 0, 0.25], ["Ca", "4f", "1/3", "2/3", 0.6049], ["B", "2c", "1/3", "2/3", 0.25], ["As", "2a", 0, 0, 0], ["O", "6h", 0.4891, 0.9782, 0.25]]}}, "notes_on_the_results": {"notes": ["Through its 2 As and 6 O, Ca1 shares faces with 6 Ca, edges with 3 B, and corners with 14 Ca. Through its 3 As and 3 O, Ca2 shares faces with 4 Ca, edges with 3 Ca, and corners with 12 Ca (Ca–As–Ca 105 to 180°) and 3 B. Through its 3 O, B shares edges with 3 Ca, and corners with 6 Ca.", "The formation energy is relative to fcc Ca, α-rhombohedral B, black As (not its usual form) and O₂ molecules.", "The relaxed crystal is itself among the listed phases, one built by analogy with a form of Ba₃BAsO₃.", "No moments survive from a start with parallel spins.", "The band gap is direct, at Γ."]}, "run_times": {"relaxation_and_ground_state": ["The learned potential PET-MAD, first guess at the structure, which DFT may not use (16 atoms): 12 s on 4 vCPUs (AMD EPYC).", "r²SCAN single point, 2 runs (16 atoms): 15 s (50 k-points, spin-polarised) and 15 s (192 k-points) on 4 vCPUs (AMD EPYC).", "r²SCAN relaxation (16 atoms, 50 k-points, 6 steps): 23 s on 4 vCPUs (AMD EPYC).", "r²SCAN single point with band energies, 2 runs (16 atoms, 50 k-points): 12 s (bands at 3 k-points) and 23 s (bands at 36 k-points) on 4 vCPUs (AMD EPYC).", "Together these used 6.7 vCPU-minutes."]}}